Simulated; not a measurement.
{"formula": "Rb2(OH)Br", "space_group": "P2_1/m", "property": "lattice thermal conductivity", "of": {"temperature_K": 300}, "method": {"name": "the phonons' Boltzmann equation with three-phonon, four-phonon and isotope scattering, and wave-like tunnelling between branches, on forces from r²SCAN+rVV10", "program": "The DFT code, phono3py 4.13 and FourPhonon 1.3, with our own scripts for the force constants", "known_error": "In our tests near 300 K, some in PBEsol, crystals that were too anharmonic for this method or had imaginary modes came out at 0.3 to 4 times the measured value."}, "notes": ["The crystal is taken as perfectly ordered, and any mixing of its elements on one kind of site, as in a solid solution, would usually lower the conductivity, and greatly if their masses differ widely.", "An element's sites are numbered in the order in which the structure lists them.", "Wavevectors q are in the reciprocal axes of the conventional cell.", "The remaining notes are on the crystal's structure and ground state.", "The gap in r²SCAN+rVV10 is typically 20 to 30% too narrow, by our tests."], "caution": "Some of these results are doubtful; see the notes after them.", "structure": {"cell": {"a": 6.848, "b": 4.43, "c": 8.845, "beta": 108.38}, "sites": [["Rb", "2e", 0.207, 0.25, 0.3831], ["Rb", "2e", 0.2175, 0.25, 0.9643], ["O", "2e", 0.808, 0.25, 0.8291], ["H", "2e", 0.6595, 0.25, 0.7886], ["Br", "2e", 0.6764, 0.25, 0.3016]], "relaxed_in": "r²SCAN+rVV10", "starting_structure": "a calculated one from the Materials Project"}, "values": {"conductivity_W_per_m_K": null}, "ground_state": {"method": "r²SCAN+rVV10", "program": "dft", "energy_above_hull_meV_per_atom": 9, "magnetic_order": "none"}, "notes_on_the_results": {"notes": ["The conductivity isn't settled, since in displacements as large as thermal motion's at 300 K the cubic forces are 32.7% of the harmonic ones, and we trust force constants of the lattice at rest only up to 30%. The fitted force constants give no imaginary phonon.", "The calculation gives its phonons a mean width of 15.5% of their frequencies, counting none as over 100%, which is too wide for the method, whose limit is 8%. That width may be the method's error, since the crystal has stiff bonds, with phonons up to 3750 cm⁻¹, and where such bonds swing, as in a molecular ion, this method can overstate four-phonon scattering. Without four-phonon scattering, whose calculated rates are unsure once they are so high, the mean width would be 3.5%. The solution itself came to 1.30 W/(m K), as a mean over directions. That and the figures below may be far off, and count as no values. In our tests, crystals that were too anharmonic mostly came out at 0.4 to 0.9 times their measured conductivities, but CuI at 4 times. The force constants were fitted to the forces in 142 randomly displaced supercells, with Born charges found by perturbation theory with r²SCAN.", "By direction, the solution came to 1.80 W/(m K) along a, 1.00 along b and 0.97 along c, and its principal values are 0.97, 1.00 and 1.92. The lowest lies 2° from c.", "The heat capacity is 1.39 MJ/(m³ K). In displacements as large as classical thermal motion's, the cubic forces are 33% of the harmonic ones. The strongest bonds set that figure, which says little of a loosely held atom. Over all the modes, most of which carry little heat, the phonons' widths are on average 15.5% of their frequencies, and would be 3.5% without four-phonon scattering. Four-phonon collisions make 39% of the scattering of those that carry the heat.", "Half of the heat is carried by phonons below 39 cm⁻¹, and nine tenths below 81, in a spectrum that reaches 3750 and whose widest gap runs from 586 to 3749. Half is carried by free paths of over 4.2 nm, in modes that hold 3.4% of the heat capacity. Half is carried by phonons that are faster than 1.4 km/s, and half by those that live longer than 2.7 ps. These medians follow whichever modes still carry the heat, so more scattering can raise them.", "By frequency, in steps of 10 cm⁻¹ from zero, the shares of the heat are 5, 19, 14, 13, 12, 10, 8, 8, 5 and 2%, with 4% above 100. By branch, counted from the lowest at each wavevector, the first 6 carry 18, 21, 18, 8, 5 and 5%, and the other 24 together 25%.", "These are the 8 modes with the largest shares of the heat on this mesh of 945 wavevectors, each with its number of equivalent wavevectors, its frequency, speed and lifetime, and their joint share: branch 2 at q = (0, 1/15, 1/7), ×4, 11 cm⁻¹, 1.4 km/s, 57 ps, 2.0%; branch 3 at q = (0, 1/15, 0), ×2, 16 cm⁻¹, 3.1 km/s, 22 ps, 1.9%; branch 3 at q = (0, 0, 1/7), ×2, 17 cm⁻¹, 3.0 km/s, 19 ps, 1.8%; branch 1 at q = (0, 0, 1/7), ×2, 7 cm⁻¹, 1.6 km/s, 62 ps, 1.6%; branch 3 at q = (1/9, 0, −1/7), ×2, 18 cm⁻¹, 2.8 km/s, 14 ps, 1.2%; branch 1 at q = (0, 1/15, 1/7), ×4, 9 cm⁻¹, 1.4 km/s, 31 ps, 1.1%; branch 1 at q = (0, 1/15, 0), ×2, 5 cm⁻¹, 1.1 km/s, 90 ps, 0.9%; branch 3 at q = (0, 1/15, 1/7), ×4, 26 cm⁻¹, 3.4 km/s, 4.6 ps, 0.9%. The modes nearest Γ also stand for the longer waves that the mesh misses, so their shares, and those of the lowest frequencies, depend on the mesh. The four-phonon rates are sampled at random, so the lifetime and share of a mode that is scattered mostly that way can be far off.", "It would be 46% higher without four-phonon scattering, the same with one isotope of each element, and 1% lower by relaxation times, which treat every collision as resisting the flow. Tunnelling between modes gives 50% of it, or 0.65 W/(m K), which is left out of the shares of the heat above. Our own correction for the longest sound waves, which phono3py's mesh samples poorly, gives 4% of the conductivity. In grains of 100 nm, whose walls scatter every phonon, it is 1.23 W/(m K), or 95% as much. That includes 0.65 W/(m K) of tunnelling, which was calculated again with the walls' scattering added to the modes' widths. Of the heat in those grains, tunnelling aside, half is carried below 43 cm⁻¹ and nine tenths below 83, and the lowest three branches carry 53%. With tunnelling, the conductivity within such a grain is 1.76 W/(m K) along a, 0.93 along b and 0.89 along c. Tunnelling isn't calculated again for the mean values without four-phonon scattering and with one isotope of each element, but is held at 0.65 W/(m K).", "By the fitted force constants, the lowest optical mode at Γ is 36 cm⁻¹, moving the atoms mostly along b, with 51% of its kinetic energy on Rb (34% on Rb1 and 18% on Rb2) and 45% on Br; and the lowest mode of the waves that double the cell, at q = (1/2, 0, 0), is 17 cm⁻¹, moving the atoms mostly along b, with 64% of its kinetic energy on Rb (33% on Rb1 and 31% on Rb2) and 30% on Br. Under 40 cm⁻¹ the fit can be off by tens of cm⁻¹, and can hide a weak instability. A mode can be low because its atoms are heavy, so these shares needn't show which atom is held most loosely.", "At 300 K its phonons are strongly damped. Heat then also shifts their frequencies, which is left out, and can change the value by a third or more. The widths and the four-phonon share may be too high, and the conductivity too low, since the crystal has stiff bonds, with phonons up to 3750 cm⁻¹, and where such bonds swing, as in a molecular ion, this method can overstate four-phonon scattering. Hydrogen's zero-point motion is large, and its effect on the force constants is left out. In our test, r²SCAN gave LiH 1.5 times its measured conductivity, and NaH 3 times a pressed pellet's.", "A separate calculation of its harmonic spectrum, by frozen waves, found no imaginary mode at its own wavevectors."]}, "run_times": {"this_property": ["Drawing of randomly displaced supercells: 1 s on 4 vCPUs (AMD EPYC).", "r²SCAN+rVV10 single point, 104 runs: from 6 s (50 atoms, 4 k-points) to 13 s (50 atoms, 6 k-points) on 16 vCPUs (AMD EPYC), summing to 16 min.", "r²SCAN+rVV10 single point, 42 runs: from 10 s (30 atoms, 4 k-points) to 16 s (40 atoms, 4 k-points) on 4 vCPUs (AMD EPYC), summing to 9.1 min.", "r²SCAN DFPT permittivity and Born charges with their ground state (10 atoms, 36 k-points, further k-points of its own for the field's response): 10 s on 16 vCPUs (AMD EPYC).", "phono3py and FourPhonon, phonon Boltzmann transport with three-phonon scattering and randomly sampled four-phonon processes, after a fit of force constants to given forces (10 atoms, 945 three-phonon q-points): 6.0 min on 16 vCPUs (AMD EPYC).", "Together these used 6.4 vCPU-hours."]}}